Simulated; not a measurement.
{"material": "amorphous La₈₉Al₁₁ oxide", "nominal_atomic_percent": {"Al": 4.4, "La": 35.6, "O": 60.0}, "how_its_cells_were_made": "The learned potential PET-MAD-S 1.6 cooled 6 melts of about 100 atoms (starting temperature 3600 to 4100 K) at 80 to 270 K/ps, with its pressure corrected to DFT's, to 45% of their starting temperature, and then to 300 K in a few ps. VASP, in r²SCAN+rVV10 without spin, then relaxed each glass's atoms and volume at 0 K. Springs kept the hot anions from pairing. So fast a quench leaves more disorder than a real glass has, and the composition may really crystallise or unmix.", "cell": "Number 3 of 6. One cell's values scatter about the glass's.", "atoms_in_the_cell": {"Al": 4, "La": 36, "O": 60}, "structure": {"method": "A learned potential's quench, last relaxed in r²SCAN+rVV10 by our DFT code.", "cubic_cell_side_angstrom": 11.886, "positions_angstrom": {"Al": [[8.93, 8.51, 0.85], [6.54, 10.34, 5.8], [8.42, 0.91, 6.39], [0.43, 9.58, 5.4]], "La": [[0.37, 7.94, 1.93], [8.93, 9.09, 7.5], [4.42, 4.97, 5.63], [9.94, 4.94, 1.53], [2.38, 3.0, 7.76], [0.74, 4.06, 3.83], [10.39, 6.93, 10.12], [4.37, 0.3, 10.87], [3.8, 9.18, 4.89], [4.69, 4.63, 9.93], [7.75, 5.79, 7.63], [3.84, 6.55, 2.32], [8.08, 11.39, 10.58], [10.86, 6.86, 5.4], [1.92, 7.16, 8.05], [10.86, 0.44, 8.11], [7.1, 7.18, 3.94], [0.26, 0.82, 4.86], [6.65, 7.11, 11.4], [11.71, 10.2, 10.84], [3.07, 2.88, 1.69], [1.46, 5.23, 11.29], [3.06, 8.76, 11.39], [2.33, 11.13, 2.25], [9.43, 10.18, 3.94], [4.63, 1.19, 4.49], [5.86, 1.47, 7.83], [9.89, 1.16, 1.73], [11.04, 4.21, 7.76], [6.22, 10.18, 1.99], [8.32, 3.06, 10.06], [8.41, 3.56, 4.66], [6.57, 3.5, 1.14], [0.66, 1.81, 11.01], [5.34, 9.03, 8.67], [2.51, 11.19, 7.81]], "O": [[3.01, 4.64, 3.53], [8.8, 6.84, 0.26], [5.79, 7.72, 1.7], [3.52, 5.26, 7.79], [11.46, 8.86, 4.02], [10.55, 8.88, 0.44], [6.62, 8.92, 6.82], [8.9, 3.07, 0.5], [11.0, 2.47, 9.28], [4.34, 10.47, 0.57], [8.14, 11.1, 5.98], [2.19, 1.6, 3.59], [9.28, 4.97, 9.22], [8.91, 8.04, 5.3], [9.98, 1.57, 5.97], [7.08, 1.8, 5.66], [5.21, 2.3, 2.56], [2.51, 0.93, 0.44], [6.78, 4.79, 11.06], [1.07, 8.28, 9.94], [1.07, 1.22, 7.01], [8.54, 8.57, 2.53], [0.42, 5.53, 9.16], [11.46, 5.94, 3.22], [1.32, 9.81, 0.68], [4.19, 2.67, 6.31], [3.45, 8.89, 7.28], [0.85, 4.43, 6.09], [11.1, 10.59, 6.21], [9.47, 4.88, 6.14], [4.31, 11.1, 3.38], [1.78, 10.7, 5.15], [3.53, 10.33, 9.71], [5.16, 11.36, 6.27], [4.48, 7.09, 10.15], [6.73, 5.25, 5.54], [3.72, 1.14, 8.66], [9.79, 10.39, 9.29], [2.59, 8.59, 3.0], [6.51, 1.62, 11.03], [6.25, 11.1, 9.36], [0.86, 11.81, 9.46], [7.55, 7.65, 9.16], [8.2, 11.63, 2.3], [7.81, 4.9, 2.75], [6.42, 9.57, 4.24], [7.67, 9.44, 11.87], [4.33, 4.57, 0.59], [10.56, 0.42, 11.51], [6.45, 3.77, 8.49], [0.8, 3.48, 0.93], [11.4, 6.07, 0.12], [2.19, 6.91, 0.76], [8.34, 1.09, 8.19], [11.21, 11.66, 3.08], [0.88, 8.09, 6.23], [10.42, 3.07, 3.26], [4.71, 7.01, 4.49], [10.19, 7.19, 7.73], [2.53, 3.34, 10.14]]}}, "density": {"method": "The volume that VASP's r²SCAN+rVV10 gave after the learned potential's quench.", "known_error": "It was 4% from the measured density (root mean square) in 45 oxide glasses and dense films.", "g_per_cm3": 6.0}, "thermal_conductivity": {"method": "Calculated by the harmonic theory of Allen and Feldman, in r²SCAN+rVV10 without spin, by our plane-wave PAW DFT code. That relaxed the cell's atoms again at its volume, to 0.003 eV/Å, and found its force constants by perturbation theory, at 500 eV and Γ. They were interpolated to 4×4×4 wavevectors, with the long-ranged forces of the Born charges. A mode's diffusivity sums its couplings to the others by the heat flux, and we gave that sum's delta function a Gaussian's standard deviation of 0.79 meV, which is four spacings of the lower half of the modes. The modes have Bose–Einstein statistics, and the structure is frozen at every temperature. Anharmonicity, the long free paths of sound waves, any electrons' heat and a film's interfaces are left out.", "known_error": "It usually reads low, and it failed its check on films. For about 55 bulk oxide glasses at room temperature, it gave a median 0.8 of the measured value, and 0.65 to 1.1 for eight in ten. About a quarter of those were measured as diffusivities, which we multiplied by our own heat capacities. For 19 oxide and nitride films the median was 0.8 too, but that range was 0.5 to 1.6, and it predicted the changes between one laboratory's films no better than assuming none. In–Zn and In–Ga–Zn oxides read 0.45 to 0.75, and no oxide of Hf or Zr could be checked. Other temperatures are nearly unchecked, and the cold values can be much lower still, as Si₃N₄'s was at 100 K.", "cautions": ["Some of these results are doubtful; see the notes after them."], "at_300_k_w_per_m_k": 0.741, "along_x_y_and_z_at_300_k_w_per_m_k": [0.748, 0.698, 0.777], "by_temperature_w_per_m_k": {"100 K": 0.457, "150 K": 0.584, "200 K": 0.661, "250 K": 0.709, "300 K": 0.741, "400 K": 0.777, "500 K": 0.795, "600 K": 0.806}, "notes_on_the_results": {"cautions": ["In this cell, the Bragg reflections are near or over our limit for a glass, so there may be some crystalline order.", "In this cell, some interpolated modes away from Γ are imaginary, and are left out."]}}, "dielectric_response": {"method": "Perturbation theory in r²SCAN+rVV10 by our DFT code, on a shifted 2×2×2 mesh, with the ions' part from the harmonic modes at Γ. One soft mode can dominate that part in a cell.", "known_error": "These weren't themselves checked against measurements. In 356 oxide cells both constants were a median 2% above those of a method in VASP, whose static constant erred by about 25% against measured oxides. That one was 1.6 to 1.8 times too high for five of nine films with much La or Zr, and only 0.4 to 0.6 of the four highest measured constants, those of Nb₂O₅, SrTa₂O₆, LaLuO₃ and a bismuth borate.", "electronic_dielectric_constant": 4.19, "static_dielectric_constant": 27.4, "mean_born_charges_e": {"Al": 2.61, "La": 4.05, "O": -2.6}}, "notes_on_the_results": {"remarks": ["1 of the 6 melts showed Bragg peaks at first, and ended amorphous only when cooled again, faster."]}, "run_times": ["r²SCAN+rVV10 relaxation, perturbation theory with a field and Allen–Feldman sums in our DFT code (100 atoms): 733 s on 16 vCPUs (AMD EPYC)."]}